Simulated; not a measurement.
{"formula": "RbAgPb2Br6", "space_group": "R3", "property": "band gap", "method": {"name": "HSE06, without phonons or spin–orbit coupling, but for the values that name the coupling", "program": "dft", "known_error": "In our tests on 56 compounds of Tl, Pb or Bi, HSE06 without spin–orbit coupling missed the measured gap by 0.5 eV on average, and was usually too wide."}, "notes": ["HSE06's band edges were sought on its k-mesh, at points where the ground state's bands lie at or near their edges, and where its own levels pointed to a narrower gap. So a place that symmetry doesn't fix is usually taken from those bands, and is only rough.", "The change that spin–orbit coupling makes to the gap is from HSE06 made self-consistent with it.", "If this is a halide perovskite, its gap with the coupling is far too narrow: in our tests by 0.5 eV with germanium, and in static cubic cells by 1.1 to 2.1 with tin and 1.5 with lead.", "Coordinates of k are in the reciprocal axes of the conventional cell."], "structure": {"cell": {"a": 7.709, "c": 20.451}, "sites": [["Rb", "3a", 0, 0, 0], ["Ag", "3a", 0, 0, 0.4802], ["Pb", "3a", 0, 0, 0.2814], ["Pb", "3a", 0, 0, 0.7948], ["Br", "9b", 0.013, 0.332, 0.5468], ["Br", "9b", 0.0223, 0.607, 0.05]], "relaxed_in": "r²SCAN+rVV10", "starting_structure": "a calculated one from the Alexandria database"}, "values": {"band_gap_eV": 3.34, "gap_type": "indirect", "valence_top_at": "Γ", "conduction_bottom_at": "near k = (0.19, −0.15, 0.5)", "least_direct_gap_eV": 3.46, "least_direct_gap_at": "near k = (0.09, −0.07, 0.17)", "band_gap_with_spin_orbit_eV": 2.32, "least_direct_gap_with_spin_orbit_eV": 2.38}, "ground_state": {"method": "r²SCAN+rVV10", "program": "dft", "energy_above_hull_meV_per_atom": 76, "band_gap_eV": 2.95, "band_gap_with_spin_orbit_eV": 1.98, "magnetic_order": "none"}, "notes_on_the_results": {"notes": ["At their nearest, the two edges' k-points lie 0.22 Å⁻¹ apart."]}, "run_times": {"this_property": ["HSE06 single point with band energies, 2 runs (10 atoms): 27 s (3×3×3 k-mesh, bands at 5 k-points) and 38 s (16 k-points, bands at 4 k-points) on 16 vCPUs (Intel Xeon).", "HSE06+SOC single point with band energies (10 atoms, 16 k-points, bands at 4 k-points): 2.9 min on 16 vCPUs (Intel Xeon).", "Together these used 64 vCPU-minutes."]}}